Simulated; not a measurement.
{"formula": "CdZnO2", "space_group": "R3m", "property": "effective masses", "method": {"name": "r²SCAN without spin–orbit coupling or phonons, as the bare bands' conductivity masses, averaged over each edge's carriers at 300 K", "program": "The DFT code and BoltzTraP2 26.3.1"}, "notes": ["A carrier's mass is the harmonic mean over directions.", "The distance to the next band is the least at one k-point, among the states within 0.1 eV of the edge.", "A density-of-states mass gives the effective density of states at 300 K, and can lie under the conductivity mass where a band isn't parabolic.", "The remaining notes are on the crystal's structure and ground state.", "The gap of an oxide of Zn, Cd, In or tetravalent Sn in r²SCAN is often half the real one."], "caution": "Some of these results are doubtful; see the notes after them.", "values": {"electron_mass_mₑ": 0.12, "electron_masses_by_direction_mₑ": {"in the ab plane": 0.12, "along c": 0.11}, "electron_density_of_states_mass_mₑ": 0.1, "effective_density_of_conduction_states_at_300_K_per_cm3": 8.3e+17, "conduction_bottom_at": "Γ", "distance_to_the_next_conduction_band_eV": 4.9, "hole_mass_mₑ": 1.6, "hole_masses_by_direction_mₑ": {"in the ab plane": 1.3, "along c": 2.9}, "hole_density_of_states_mass_mₑ": 3.3, "effective_density_of_valence_states_at_300_K_per_cm3": 1.5e+20, "valence_top_at": "Γ", "distance_to_the_next_valence_band_eV": 0.0}, "structure": {"cell": {"a": 3.363, "c": 17.013}, "sites": [["Cd", "3a", 0, 0, 0], ["Zn", "3a", 0, 0, 0.4973], ["O", "3a", 0, 0, 0.1288], ["O", "3a", 0, 0, 0.611]], "relaxed_in": "r²SCAN", "starting_structure": "a calculated one from the Alexandria database"}, "ground_state": {"method": "r²SCAN", "program": "dft", "energy_above_hull_meV_per_atom": 100, "magnetic_order": "none"}, "notes_on_the_results": {"notes": ["Two bands meet at the valence top, to within 5 meV.", "The gap of these bands, 0.37 eV, is well under HSE06's with spin–orbit coupling, 1.40, so a light band's mass is probably too light.", "The remaining notes are on the crystal's structure and ground state.", "Another structure of this formula, one from Alexandria in space group Pna2_1, lies 59 meV per atom below the crystal."], "on_the_method": {"known_error": "These bands' gap is far from HSE06's, which our tests don't cover, and a light band's mass can then be off by a factor of two or more."}}, "run_times": {"this_property": ["r²SCAN single point with band energies, 5 runs (4 atoms, 500 k-points): from 10 s (bands at 98 k-points) to 13 s (bands at 206 k-points) on 4 vCPUs (AMD EPYC), summing to 53 s.", "BoltzTraP2, band interpolation and Boltzmann transport (4 atoms, 4 bands, 532 irreducible k-points): 8 s on 4 vCPUs (AMD EPYC).", "Together these used 4.1 vCPU-minutes."]}}